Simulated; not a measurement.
{"formula": "Ag2MgScF7", "space_group": "Imm2", "property": "Seebeck coefficient against doping and temperature", "of": {"carriers": "holes"}, "method": {"name": "Boltzmann equation at a constant relaxation time, on HSE06's bands with spin–orbit coupling, as our own script fitted them to its levels and r²SCAN's", "program": "The DFT code and BoltzTraP2 26.3.1", "known_error": "In our only tests with gaps over 1 eV in r²SCAN, on three oxides and TiCoSb, whose gaps reach 2.2 eV, it fell short of all 14 measured coefficients, typically by a third."}, "notes": ["BoltzTraP2 interpolated the bands from 79 k-points that symmetry leaves distinct, and misses further points near the edges by about 1 meV.", "Each mass is that of one parabolic band with as many holes and the same conductivity or Seebeck coefficient.", "The values without an axis are for grains of all orientations side by side.", "While one sign of carrier conducts, the coefficient depends on how the relaxation time changes with energy, and not on its length. The second set of values has scattering in proportion to the density of states, which in doped crystals missed measurements by more, nearly always falling short, and sometimes had the wrong sign.", "Doping only moves the Fermi level in the static crystal's bands, which is crude at 10²¹ per cm³. Phonon drag and polarons are left out, and whether the crystal can be so doped or so heated isn't calculated.", "The remaining notes are on the crystal's structure and ground state.", "r²SCAN puts Cu's and Ag's filled d levels too high, so such a compound's gap is typically 1 to 2 eV too narrow, and can close."], "caution": "Some of these results are doubtful; see the notes after them.", "values": {"net_doping_per_cm3": [1e+18, 1e+19, 1e+20, 1e+21], "seebeck_coefficient_microvolt_per_K": {"300 K": [786, 587, 389, 191], "600 K": [816, 618, 419, 217], "900 K": [833, 635, 436, 234]}, "seebeck_coefficient_with_scattering_by_density_of_states_microvolt_per_K": {"300 K": [747, 549, 351, 163], "600 K": [815, 616, 418, 220], "900 K": [846, 648, 449, 251]}, "seebeck_coefficient_by_axis_microvolt_per_K": {"a": {"300 K": [807, 608, 410, 216], "600 K": [838, 640, 441, 240], "900 K": [860, 661, 463, 262]}, "b": {"300 K": [766, 567, 369, 178], "600 K": [815, 617, 418, 218], "900 K": [830, 631, 432, 231]}, "c": {"300 K": [779, 581, 382, 179], "600 K": [801, 602, 403, 200], "900 K": [810, 612, 413, 209]}}, "conductivity_over_relaxation_time_1e18_per_ohm_m_s": {"300 K": [0.0013, 0.013, 0.13, 1.2], "600 K": [0.00076, 0.0076, 0.075, 0.7], "900 K": [0.00054, 0.0054, 0.054, 0.5]}, "conductivity_over_relaxation_time_by_axis_1e18_per_ohm_m_s": {"a": {"300 K": [0.0012, 0.012, 0.12, 1.1], "600 K": [0.00083, 0.0083, 0.083, 0.79], "900 K": [0.00066, 0.0066, 0.066, 0.63]}, "b": {"300 K": [0.00058, 0.0058, 0.056, 0.47], "600 K": [0.00031, 0.0031, 0.031, 0.28], "900 K": [0.00022, 0.0022, 0.022, 0.2]}, "c": {"300 K": [0.0022, 0.022, 0.22, 1.9], "600 K": [0.0011, 0.011, 0.11, 1.0], "900 K": [0.00074, 0.0074, 0.073, 0.67]}}, "fermi_level_below_the_valence_band_top_eV": {"300 K": [-0.19, -0.13, -0.07, -0.01], "600 K": [-0.43, -0.31, -0.19, -0.06], "900 K": [-0.67, -0.49, -0.31, -0.13]}, "conductivity_mass_in_electron_masses": {"300 K": [21, 21, 21, 24], "600 K": [37, 37, 37, 40], "900 K": [52, 52, 53, 56]}, "seebeck_mass_in_electron_masses": {"300 K": [9.6, 9.6, 9.5, 8.9], "600 K": [6.1, 6.1, 6.0, 5.6], "900 K": [4.6, 4.6, 4.6, 4.3]}, "highest_power_factor_over_relaxation_time_1e10_W_per_m_K2_s": {"300 K": 4.3, "600 K": 3.3, "900 K": 2.8}, "doping_at_that_power_factor_per_cm3": {"300 K": 1e+21, "600 K": 1e+21, "900 K": 1e+21}, "seebeck_coefficient_at_that_power_factor_microvolt_per_K": {"300 K": 194, "600 K": 217, "900 K": 234}, "gap_of_these_bands_eV": 4.03}, "structure": {"cell": {"a": 7.408, "b": 10.487, "c": 7.779}, "sites": [["Ag", "4c", 0.2431, 0, 0], ["Ag", "4d", 0, 0.2632, 0.2132], ["Mg", "4c", 0.2483, 0, 0.4644], ["Sc", "4d", 0, 0.2482, 0.7166], ["F", "2a", 0, 0, 0.3841], ["F", "2b", 0, 0.5, 0.0402], ["F", "4d", 0, 0.1535, 0.9452], ["F", "4d", 0, 0.349, 0.4921], ["F", "8e", 0.1983, 0.1325, 0.6393], ["F", "8e", 0.1995, 0.3674, 0.7884]], "relaxed_in": "r²SCAN", "starting_structure": "a calculated one from the Materials Cloud three-dimensional crystals database, as copied in the data set Massive Atomic Diversity"}, "ground_state": {"method": "r²SCAN", "program": "dft", "energy_above_hull_meV_per_atom": 8, "magnetic_order": "none"}, "notes_on_the_results": {"notes": ["The holes are so heavy that they may hop rather than move in bands, which the calculation assumes.", "The bands are r²SCAN's, corrected by a fit to HSE06's own levels at 36 k-points. Near the edges the fit misses a point that is left out of it by about 1 meV, on average.", "The bands have a gap of 4.03 eV, against a gap of 2.45 eV in r²SCAN with spin–orbit coupling.", "Within 0.3 eV of their top, the valence bands have maxima at the zone-boundary point k = (0.5, 0, 0.5) (2 valleys), at the zone-boundary point k = (0.5, 0.5, 0.5) (2 valleys, in one spin–orbit branch, 0.04 eV lower), at the zone-boundary point k = (0.5, 0.5, 0.5) (one valley, in one spin–orbit branch, 0.05 eV lower) and at the zone-boundary point k = (0, 1, 0) (one valley, 0.27 eV lower). Here k is in the reciprocal axes of the conventional cell. Valleys with a barrier of under 15 meV between them count as one. Where the coupling parts the spins, a valley that is named for a point may lie beside it.", "The highest power factor is sought among the dopings of 10¹⁷ to 10²¹ per cm³ that give the coefficient the carriers' own sign, and leave the Fermi level within 0.5 eV of the gap. At 600 and 900 K it is still rising at one of those limits."]}, "run_times": {"this_property": ["r²SCAN+SOC single point with band energies, 4 runs (22 atoms, 3×3×3 k-mesh): from 16 s (bands at 6 k-points) to 66 s (bands at 71 k-points) on 16 vCPUs (AMD EPYC), summing to 2.2 min.", "Gaussian-process model of a hybrid's correction to the bands, 3 runs: 1 to 2 s each on 4 vCPUs (Intel Xeon), summing to 4 s.", "HSE06+SOC single point with band energies, 5 runs (22 atoms, 16 k-points, bands at 6 k-points, light settings): 1.9 to 2.1 min each on 32 vCPUs (AMD EPYC), summing to 10 min.", "BoltzTraP2, band interpolation and Boltzmann transport (22 atoms, 34 bands, 79 irreducible k-points): 8 s on 4 vCPUs (Intel Xeon).", "BoltzTraP2, band interpolation and search for valleys (22 atoms, 34 bands, 79 irreducible k-points): 2 s on 4 vCPUs (Intel Xeon).", "Together these used 6.0 vCPU-hours."]}}